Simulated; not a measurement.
{"step": "CH3CH2I* → CH2CH2I* + H*", "covered_by": "F*, 12 in the cell, or 10.7 a nm²", "face": "Mo(110)", "about": "Part of a network of reactions for the thermal atomic layer deposition of Mo on itself. The slab was cut from the crystal at rev-vdW-DF2's lattice (a = 3.149 Å), and is 6.7 Å thick, with its lowest 50% of atoms held. In rev-vdW-DF2's tests of this slab with Cl, CO and an adatom, a finer k-mesh than the energies' moved an energy of adsorption by up to 0.03 eV (1.5%), a wider cell (where the site was the same) by 0.02 eV (0.8%), and more held layers by 0.02 eV (0.9%), where the percentages are of those energies' mean size. ", "method": "Plane-wave PAW DFT in our DFT code. rev-vdW-DF2 made the structures and vibrations, from starts that learned potentials proposed, and r²SCAN+rVV10, optB88-vdW and RPBE are single points on those structures. optB88-vdW is close kin to rev-vdW-DF2, so their agreement shows little. RPBE has no dispersion, so it binds large fragments too weakly, to the slab and to each other. A star marks what is adsorbed. Energies are electronic, with no zero-point energy unless they say so. PET-MAD ran with D3 dispersion. The slab is Mo64, with its lowest 32 atoms held, in a cell of 1.12 nm² by 25 Å, with a dipole correction. Its k-mesh is 2×2 shifted for structures and 3×3 for energies, which are extrapolated from a Gaussian smearing of 0.2 eV. Each energy had a search for lower electronic states. rev-vdW-DF2's also tested for a magnet, and the other methods have spin only where it found one. In a bond or a structure the slab's atoms are marked (s) and the layer's (l), and z is from the slab's highest atom under the layer alone. Atoms count as bonded within 1.22 times the sum of their covalent radii plus 0.1 Å, and hollows of different stacking aren't told apart. Wavenumbers are with the slab held still, so by the reduced mass the stretch of a bond to one of its atoms is too low, by up to about half where that atom is much the lighter. The layer is held still too, so the stretch of a heavy atom's bond to one of its light atoms can be several times too low. The layer's copies are spectators, and whatever the equation names is added to them. Every structure has that same count, which stay whole on the slab but are arranged anew, and its energy is taken against the layer alone, as its own search arranged it, which needn't be the lowest way. What is added can squeeze the spectators into the rest of a small cell, which can cost more than on a wide face at this coverage. Only a metal atom that is added, bare or in a complex, may bond to spectators, and not if one of its ligands is their like. Any other bond to one counts as another species, and so as another step. Whether such a layer would form, or last at a process's temperature, isn't tested here. Each reactant and product is at its lowest found, in a cell of its own with the whole layer.", "the_layer_alone_in_rev-vdW-DF2": {"copies_by_their_bonds": {"F to 3 Mo": 8, "F to 2 Mo": 4}}, "search": "The learned potential PET-MAD began 18 scans and 40 guesses with the bonds half made, tried tops in 96 further arrangements of the spectators, and refined the lowest. DFT tried 2 of its lowest paths, and a lower one may exist. Moves between sites, of the spectators too, are taken to be faster than the step.", "known_errors": ["Against 15 barriers of small molecules on Ru, Rh, Ir and NiAl, derived from measurements (three are those of functionals that match molecular beams, one of them RPBE), the mean absolute error was 0.41 eV (46% of the mean size) in rev-vdW-DF2, 0.50 (55%) in r²SCAN+rVV10, 0.35 (39%) in optB88-vdW and 0.16 (18%) in RPBE. On average rev-vdW-DF2 put the 7 from the gas 0.56 eV (77%) too low, the 5 splittings on the surface 0.29 eV (31%) too low and the 3 recombinations 0.28 eV (22%) too high. In rev-vdW-DF2, 29 differences between them of over 0.2 eV (0.87 on average) were 58% off, and 86% had the right sign. So rev-vdW-DF2 missed our pass mark (0.2 eV and 25%, with differences under 50% off and 85% right in sign). RPBE met it. Trends between faces are barely tested. No measured case had a halogen, a precursor or a large ligand, or was on Mo or a silicide.", "That check is of clean faces. Among spectators only two values were checked, water's binding among O on Ru and CO's barrier to burning among O on Rh (with 0.44 of a layer, against the measured 0.5), and the mean absolute error was 0.18 eV (20% of the mean size) in rev-vdW-DF2, 0.33 (37%) in r²SCAN+rVV10, 0.18 (21%) in optB88-vdW and 0.27 (30%) in RPBE. These are too few for a pass.", "A lower arrangement may exist. A fragment that is no step's reactant has seldom had such a start.", "Of 161 random states and tops on covered faces, a search twice as long from another seed found one lower by over 0.1 eV for 29 (18%), by 1.12 eV at most, and only a higher one for 25. It found one for 1 of the 2 that had none.", "In 14 random cases with no spin in the narrower cells, VASP's r²SCAN+rVV10 gave the saddles' heights over their two ends within 0.008 eV of this program's on average (1.0% of their mean size), and 0.04 eV at worst."], "outcome": "The top is a saddle that was converged on DFT's forces, with a negative curvature along its mode. DFT relaxations from its two sides gave the structures before and after it. Those could stop at 0.05 eV/Å, so either may be a shelf and no true minimum.", "top_above_the_reactants_eV": {"covered": {"rev-vdW-DF2": 0.95, "r²SCAN+rVV10": 0.95, "optB88-vdW": 1.05, "RPBE": 1.33, "range": "0.38 eV, 36% of their mean size (0.10 eV without RPBE)"}}, "top_above_the_free_molecule_eV": {"covered": {"rev-vdW-DF2": -0.05, "r²SCAN+rVV10": -0.18, "optB88-vdW": -0.02, "signs": "differ, but only by RPBE's"}}, "top_above_the_products_eV": {"covered": {"rev-vdW-DF2": 1.04, "r²SCAN+rVV10": 1.06, "optB88-vdW": 1.05, "RPBE": 1.08, "range": "0.04 eV, 4% of their mean size (0.02 eV without RPBE)"}}, "reaction_energy_eV": {"covered": {"rev-vdW-DF2": -0.09, "r²SCAN+rVV10": -0.12, "optB88-vdW": 0.0, "RPBE": 0.25, "range": "0.37 eV, 322% of their mean size (0.12 eV without RPBE)", "signs": "differ, but only by RPBE's"}}, "rates": {"about": "By transition-state theory, at kT/h over the highest in free energy of the top and the two sides, with no tunnelling, diffusion or count of equivalent paths. Where two fragments meet, a constant is per site, and is to be multiplied by both coverages. The adsorbate's atoms vibrate harmonically on a rigid slab, with imaginary modes and those under 50 cm⁻¹ raised to that, which understates the entropy of what is loosely bound. They leave out the layer's own vibrations and the entropy of its arrangements.", "°C": [200, 300, 400], "forward": {"rev-vdW-DF2_zero_point_change_to_the_top_eV": -0.16, "rev-vdW-DF2_prefactor_over_the_top_at_300_°C_per_s": "5.3e+11", "log10_rate_constant_per_s": {"rev-vdW-DF2": [3.2, 4.7, 5.8], "r²SCAN+rVV10": [3.3, 4.8, 5.8], "optB88-vdW": [2.2, 3.9, 5.1], "RPBE": [-0.8, 1.4, 3.0], "range": [4.1, 3.4, 2.8], "range_without_RPBE": [1.1, 0.9, 0.7]}}, "backward": {"rev-vdW-DF2_zero_point_change_to_the_top_eV": -0.05, "rev-vdW-DF2_prefactor_over_the_top_at_300_°C_per_s": "1.8e+13", "log10_rate_constant_per_s": {"rev-vdW-DF2": [2.6, 4.5, 5.8], "r²SCAN+rVV10": [2.4, 4.3, 5.7], "optB88-vdW": [2.5, 4.4, 5.8], "RPBE": [2.1, 4.1, 5.5], "range": [0.5, 0.4, 0.3], "range_without_RPBE": [0.2, 0.2, 0.1]}}, "from_the_gas": {"about": "Of an ideal gas that is trapped at every collision, and then either leaves or takes this step, on 15 sites a nm². It assumes a free way to where the path begins, which may be a ready hole in the layer, so the real chance may be orders of magnitude lower.", "collisions_per_site_and_s_at_10_Pa": [6500.0, 5900.0, 5400.0], "log10_chance_per_collision_if_the_way_in_is_free": {"rev-vdW-DF2": [-3.1, -3.3, -3.4], "r²SCAN+rVV10": [-1.8, -2.2, -2.4], "optB88-vdW": [-3.4, -3.6, -3.6], "RPBE": [-17.2, -14.9, -13.3], "range": [15.4, 12.7, 10.9], "range_without_RPBE": [1.6, 1.4, 1.2]}}}, "in_rev-vdW-DF2": {"apart": {"CH3CH2I*": "I to 3 Mo", "CH2CH2I*": "C to 2 Mo; I to 1 Mo", "H*": "H to 3 Mo"}, "along_the_path": {"before": {"eV_against_the_top_on_the_structures_mesh": -0.67, "parting_C1–H4_Å": 1.11, "bonded": "I to 2 Mo"}, "top": {"eV_against_the_top_on_the_structures_mesh": 0.0, "parting_C1–H4_Å": 1.53, "bonded": "C to 1 Mo; H to 2 Mo; I to 2 Mo"}, "after": {"eV_against_the_top_on_the_structures_mesh": -0.71, "parting_C1–H4_Å": 2.53, "bonded": "C to 2 Mo; H to 2 Mo; I to 2 Mo"}}, "at_the_top": {"bonds_to_the_slab_Å": {"C1–Mo(s)": [2.45], "H4–Mo(s)": [1.81, 2.17], "I8–Mo(s)": [2.83, 3.1]}, "own_bonds_Å": {"C1–H2": 1.1, "C1–H3": 1.1, "C1–C5": 1.5, "C5–H6": 1.1, "C5–H7": 1.1, "C5–I8": 2.24}, "bader_charge_e": -0.12, "bader_charges_e": {"C1": -0.2, "H2": 0.04, "H3": 0.07, "H4": -0.14, "C5": -0.12, "H6": 0.07, "H7": 0.05, "I8": 0.1}, "work_function_eV": {"the_layer_alone": 5.59, "with_it": 4.81}, "wavenumbers_cm-1": "1022i 58 67 97 118 216 269 316 413 506 768 810 971 1009 1066 1133 1202 1375 1411 1702 2916 2971 2983 3055", "to_the_nearest_spectators_Å": ["H3–F(l) 2.35", "H2–F(l) 2.69", "H2–F(l) 2.93"], "structure_Å": "C1 0.00 0.00 2.38; H2 1.10 0.01 2.36; H3 -0.30 -0.99 2.77; H4 -1.17 -0.01 1.40; C5 -0.51 1.05 3.32; H6 -1.60 1.09 3.42; H7 -0.02 1.05 4.30; I8 -0.03 3.10 2.56; Mo(s) -0.13 0.15 -0.06; Mo(s) -2.81 0.12 -0.01; Mo(s) -1.07 2.83 -0.05; Mo(s) 1.50 2.80 -0.12; F(l) -0.74 -2.87 1.44; F(l) 2.00 -2.42 1.61; F(l) 3.90 -0.31 1.54"}}, "notes": ["The clean face's top is no saddle."], "doubts": ["The barrier to getting through the layer from the gas has no estimate here, and may be what limits this step.", "Some of these results are doubtful; see the notes after them."], "notes_on_the_results": {"doubts": ["In rev-vdW-DF2 2 of 5 starts of CH2CH2I* didn't stay as they were. The lowest of those became C2H4* + I*, 1.51 eV below the given state, which may be short-lived."]}, "run_times": ["a search for a fragment's layers with the learned potential PET-MAD (90 atoms): 5,253 s on 16 vCPUs (AMD EPYC).", "anneals by molecular dynamics, and relaxations with a learned potential, and not DFT (76 atoms): 202 s on one shared H100.", "relaxations with a learned potential, and not DFT (76 atoms): 2 s on one shared H100.", "rev-vdW-DF2 relaxation of a slab in our DFT code, 5 runs (76 atoms): 44 to 300 s each on 16 vCPUs (AMD EPYC, Intel Xeon).", "rev-vdW-DF2 single point on a slab in our DFT code, with a search for lower electronic states, 4 runs (76 to 84 atoms): 30 to 485 s each on 16 vCPUs (AMD EPYC, Intel Xeon).", "a search for a fragment's poses with the learned potential PET-MAD (72 atoms): 280 s on 16 vCPUs (AMD EPYC).", "a search for a step's saddles with the learned potential PET-MAD, 2 runs (72 to 84 atoms): 618 to 1,417 s each on 16 vCPUs (AMD EPYC, Intel Xeon).", "a search for a fragment's poses among spectators with the learned potential PET-MAD (84 atoms): 322 s on 16 vCPUs (AMD EPYC).", "rev-vdW-DF2 search for a saddle and its ends in our DFT code, with the learned potential PET-MAD choosing the steps (84 atoms): 854 s on 16 vCPUs (AMD EPYC).", "r²SCAN+rVV10 single point on a slab in our DFT code, with a search for lower electronic states, 2 runs (76 to 84 atoms): 131 to 209 s each on 16 vCPUs (AMD EPYC).", "optB88-vdW single point on a slab in our DFT code, with a search for lower electronic states, 2 runs (76 to 84 atoms): 52 to 54 s each on 16 vCPUs (AMD EPYC).", "RPBE single point on a slab in our DFT code, with a search for lower electronic states, 2 runs (76 to 84 atoms): 64 to 79 s each on 16 vCPUs (AMD EPYC).", "rev-vdW-DF2 force constants of an adsorbate by finite differences in our DFT code, 2 runs (84 atoms): 483 to 680 s each on 16 vCPUs (Intel Xeon)."]}